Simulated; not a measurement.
{"formula": "Mn2As2O7", "space_group": "C2/m", "property": "refractive index and optical absorption", "method": {"name": "r²SCAN+U by independent particles, moved to HSE06's gap, without excitons, local fields, phonons or spin–orbit coupling", "program": "dft", "known_error": "We have no test on magnets, and in our tests on 54 other crystals with direct gaps over 1.2 eV, it missed the refractive index measured below the gap by 3% on average."}, "notes": ["In a magnet one shift for all transitions is crude, and those within an ion's own shell, which colour many such crystals, are missing.", "The onsets share the error of HSE06's gap. In our tests on eight chalcogenides of divalent manganese, HSE06 missed the measured gap by 0.3 eV on average, and was about 1 eV too narrow in the one oxide.", "The remaining notes are on the crystal's structure and ground state.", "In our tests on oxides of divalent Mn or Ni, the gap in r²SCAN with a U was mostly too narrow, by up to 1.8 eV.", "r²SCAN+U can choose the wrong magnetic order, or give one to a crystal that really has none."], "caution": "The crystal's structure or ground state is in some doubt; see the notes after the results.", "values": {"refractive_index_at_long_wavelengths": 1.81, "electronic_permittivity": 3.26, "refractive_index_at_589_nm": 1.84, "refractive_index_at_589_nm_by_polarisation": {"at 37° from c": 1.82, "along b": 1.84, "at 50° from a": 1.84}, "birefringence_at_long_wavelengths": 0.02, "birefringence_at_589_nm": 0.021, "abbe_number": 37, "onset_of_direct_absorption_at_1_per_μm_eV": 4.21, "onset_above_band_gap_eV": 0.74, "onset_of_direct_absorption_at_10_per_μm_eV": 5.09, "direct_absorption_at_589_nm_per_μm": 0, "efficiency_of_an_ideal_solar_cell_0.5_μm_thick_by_direct_absorption_percent": 0.3}, "structure": {"cell": {"a": 6.78, "b": 8.774, "c": 4.822, "beta": 102.72}, "sites": [["Mn", "4g", 0, 0.3069, 0], ["As", "4i", 0.2308, 0, 0.4055], ["O", "2c", 0, 0, 0.5], ["O", "4i", 0.3949, 0, 0.7213], ["O", "8j", 0.2346, 0.1592, 0.2149]], "relaxed_in": "r²SCAN+U (U = 1.7 eV on Mn)", "starting_structure": "a measured one from the Crystallography Open Database"}, "ground_state": {"method": "r²SCAN+U", "program": "dft", "energy_above_hull_meV_per_atom": 0, "magnetic_order": "antiferromagnetic"}, "notes_on_the_results": {"notes": ["Every transition is moved up by 1.07 eV, which makes the least direct gap 3.47 eV, as in HSE06. That is also its band gap.", "The transition across r²SCAN+U's least direct gap is forbidden or nearly so: its Kane energy 2|p|²/m is under 0.01 eV. The first transition at that point whose mean Kane energy is 1 eV or more lies 1.63 eV higher.", "Direct absorption that is under 1 per μm, but can still matter in a thick piece, begins at the least direct gap of 3.47 eV.", "Some polarisation reaches 1 per μm at 4.07 eV, and at 4.31 eV all of them do, a spread of 0.24 eV. The first polarisation lies at 27° from a and the last at 7° from c, 82° apart.", "Up to 10 eV, the mean ε₂, smoothed, has peaks of 1.2 at 5.4 eV, 2.4 at 7.7 eV and 3.0 at 9.0 eV.", "The remaining notes are on the crystal's structure and ground state.", "In rougher runs, whose k-points may differ, another magnetic order has nearly the lowest one's energy, and a gap in r²SCAN+U that is about 0.3 eV narrower."]}, "run_times": {"this_property": ["HSE06 single point (22 atoms, 30 k-points, spin-polarised): 35 s on 16 vCPUs (AMD EPYC).", "r²SCAN+U single point with independent-particle optics, 2 runs (22 atoms, 144 k-points, spin-polarised): 45 s (1 k-point for the optics, 51 empty bands) and 17 min (83 empty bands) on 16 vCPUs (AMD EPYC).", "Together these used 4.8 vCPU-hours."]}}